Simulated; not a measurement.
{"formula": "K3GaF6", "space_group": "P2_1/c", "property": "spin–orbit splittings at the band edges", "method": {"name": "r²SCAN with spin–orbit coupling", "program": "dft", "known_error": "In our tests on 11 semiconductors with no atom heavier than tellurium, r²SCAN's split-off energies were typically 5% under the measured ones (in Carrier and Wei, arXiv:cond-mat/0403409), while its gaps are usually too narrow, and its spin splittings have had only one test against measurement (Sakano et al., arXiv:1205.3005)."}, "notes": ["The bands, and so the gap, were made self-consistent with spin–orbit coupling, with no atom moved.", "The crystal has an inversion, which with time reversal keeps every level twofold, so no band's spins are split.", "Coordinates of k are in the reciprocal axes of the conventional cell.", "The remaining notes are on the crystal's structure and ground state.", "The gap of a halide in r²SCAN is typically 25 to 35% too narrow, by our tests."], "structure": {"cell": {"a": 6.03, "b": 6.216, "c": 10.513, "beta": 125.17}, "sites": [["K", "2a", 0, 0, 0], ["K", "4e", 0.2363, 0.0477, 0.7494], ["Ga", "2d", 0.5, 0, 0.5], ["F", "4e", 0.2064, 0.1715, 0.4613], ["F", "4e", 0.282, 0.7484, 0.4468], ["F", "4e", 0.375, 0.0344, 0.2892]], "relaxed_in": "r²SCAN", "starting_structure": "a calculated one from the Open Quantum Materials Database"}, "values": {"r²SCAN_gap_without_the_coupling_eV": 7.11, "r²SCAN_gap_with_the_coupling_eV": 7.1, "valence_top_at": "zone-boundary point k = (0, 0.5, 0.5)", "conduction_bottom_at": "Γ", "valence_spin_splitting_meV": 0, "valence_spin_splitting_coefficient_α_eV_Å": 0, "conduction_spin_splitting_meV": 0, "conduction_spin_splitting_coefficient_α_eV_Å": 0}, "ground_state": {"method": "r²SCAN", "program": "dft", "energy_above_hull_meV_per_atom": 0, "magnetic_order": "none"}, "notes_on_the_results": {"notes": ["Without the coupling, neither edge is a threefold level that lies clear of the other bands, so no split-off energy is given."]}, "run_times": {"this_property": ["r²SCAN+SOC single point with band energies (20 atoms, 36 k-points, with a search for the band edges over many further k-points): 22 s on 16 vCPUs (AMD EPYC)."]}}